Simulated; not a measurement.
{"formula": "Ba2FeAs2O6", "space_group": "C2/m", "property": "lattice thermal conductivity", "of": {"temperature_K": 600}, "method": {"name": "the phonons' Boltzmann equation with three-phonon, four-phonon and isotope scattering but none by spins, and wave-like tunnelling between branches, on forces from r²SCAN+U", "program": "The DFT code, phono3py 4.13 and FourPhonon 1.3, with our own scripts for the force constants", "known_error": "In our tests near 300 K, some in PBEsol, crystals that were too anharmonic for this method or had imaginary modes came out at 0.3 to 4 times the measured value."}, "notes": ["The crystal is taken as perfectly ordered, and any mixing of its elements on one kind of site, as in a solid solution, would usually lower the conductivity, and greatly if their masses differ widely.", "The forces are those of the ferromagnetic state that was calculated, at 0 K. Heat that the spins carry is left out, and so is their scattering of phonons. That scattering would lower the lattice's part, above all where the spins are disordered. In our test at 300 K, MnF₂, MnO and MnTe, and NiO and Fe₂O₃ with a U, came out at 0.7 to 1.4 times their measured conductivities, but Cr₂O₃ at 3.4 times.", "An element's sites are numbered in the order in which the structure lists them.", "Wavevectors q are in the reciprocal axes of the conventional cell.", "The remaining notes are on the crystal's structure and ground state.", "In our tests on oxides, the gap in r²SCAN with a U missed measured ones by 0.5 eV on average, and was about as often too wide as too narrow.", "r²SCAN+U can choose the wrong magnetic order, or give one to a crystal that really has none."], "caution": "Some of these results are doubtful; see the notes after them.", "values": {"conductivity_W_per_m_K": null}, "structure": {"cell": {"a": 9.81, "b": 5.851, "c": 6.961, "beta": 92.38}, "sites": [["Ba", "4i", 0.3293, 0, 0.8286], ["Fe", "2a", 0, 0, 0], ["As", "4i", 0.3354, 0, 0.299], ["O", "4i", 0.1759, 0, 0.1693], ["O", "8j", 0.0888, 0.2728, 0.823]], "relaxed_in": "r²SCAN+U (U = 2.5 eV on Fe)", "starting_structure": "a calculated one from the Alexandria database"}, "ground_state": {"method": "r²SCAN+U", "program": "dft", "energy_above_hull_meV_per_atom": 111, "magnetic_order": "ferromagnetic", "kind_of_order_is_decided_in_this_method": false}, "notes_on_the_results": {"notes": ["The conductivity isn't settled, since at 600 K the calculated widths of its phonons are on average 14.2% of their frequencies, and we trust this perturbation theory only up to 8%. Without four-phonon scattering, whose calculated rates are unsure once they are so high, the mean width would be 7.4%. The fitted force constants give no imaginary phonon.", "The solution itself came to 1.05 W/(m K), as a mean over directions. That and the figures below may be far off, and count as no values. In our tests, crystals that were too anharmonic mostly came out at 0.4 to 0.9 times their measured conductivities, but CuI at 4 times. The force constants were fitted to the forces in 128 randomly displaced supercells, with Born charges found by perturbation theory with PBEsol+U, on the crystal as relaxed in that, with a U of 3.5 eV on Fe.", "By direction, the solution came to 1.39 W/(m K) along a, 1.10 along b and 0.65 along c.", "The heat capacity is 2.16 MJ/(m³ K). In displacements as large as classical thermal motion's, the cubic forces are 26% of the harmonic ones. The strongest bonds set that figure, which says little of a loosely held atom. Over all the modes, most of which carry little heat, the phonons' widths are on average 14.2% of their frequencies, and would be 7.4% without four-phonon scattering. Four-phonon collisions make 19% of the scattering of those that carry the heat.", "Half of the heat is carried by phonons below 38 cm⁻¹, and nine tenths below 157, in a spectrum that reaches 798 and whose widest gap runs from 422 to 592. Half is carried by free paths of over 7.6 nm, in modes that hold 0.80% of the heat capacity. Half is carried by phonons that are faster than 2.4 km/s, and half by those that live longer than 2.2 ps. These medians follow whichever modes still carry the heat, so more scattering can raise them. Those figures are of the mean over directions. In the worst one, half of the heat is carried by modes that hold 0.09% of the heat capacity, and the carriers' velocities have a median component that way of 2.5 km/s, and their lifetimes a median of 6.7 ps. In the best, those are 0.37%, 2.0 km/s and 2.2 ps.", "By frequency, in steps of 50 cm⁻¹ from zero, the shares of the heat are 67, 18, 4, 2, 1, 0, 1 and 2%, with 5% above 400. By branch, counted from the lowest at each wavevector, the first 6 carry 26, 28, 29, 0, 1 and 1%, and the other 27 together 15%.", "These are the 8 modes with the largest shares of the heat on this mesh of 810 wavevectors, each with its number of equivalent wavevectors, its frequency, speed and lifetime, and their joint share: branch 2 at q = (0, 0, 1/9), ×2, 4 cm⁻¹, 1.6 km/s, 120 ps, 3.5%; branch 2 at q = (0, 1/9, 1/9), ×4, 18 cm⁻¹, 2.8 km/s, 15 ps, 2.7%; branch 3 at q = (0, 0, 1/9), ×2, 17 cm⁻¹, 3.2 km/s, 23 ps, 2.6%; branch 3 at q = (1/5, 0, 0), ×2, 36 cm⁻¹, 5.2 km/s, 5.3 ps, 2.3%; branch 3 at q = (1/5, 0, 1/9), ×2, 37 cm⁻¹, 5.2 km/s, 5.1 ps, 1.7%; branch 3 at q = (1/5, 0, −1/9), ×2, 37 cm⁻¹, 5.1 km/s, 5.0 ps, 1.6%; branch 3 at q = (0, 1/9, 1/9), ×4, 29 cm⁻¹, 4.3 km/s, 3.6 ps, 1.6%; branch 1 at q = (1/5, 0, 1/9), ×2, 17 cm⁻¹, 2.9 km/s, 13 ps, 1.3%. The modes nearest Γ also stand for the longer waves that the mesh misses, so their shares, and those of the lowest frequencies, depend on the mesh. The four-phonon rates are sampled at random, so the lifetime and share of a mode that is scattered mostly that way can be far off.", "It would be 20% higher without four-phonon scattering, the same with one isotope of each element, and the same by relaxation times, which treat every collision as resisting the flow. Tunnelling between modes gives 36% of it, or 0.37 W/(m K), which is left out of the shares of the heat above. Our own correction for the longest sound waves, which phono3py's mesh samples poorly, gives 7% of the conductivity. In grains of 100 nm, whose walls scatter every phonon, it is 0.96 W/(m K), or 91% as much. That includes 0.37 W/(m K) of tunnelling, which was calculated again with the walls' scattering added to the modes' widths. Of the heat in those grains, tunnelling aside, half is carried below 43 cm⁻¹ and nine tenths below 185, and the lowest three branches carry 81%. With tunnelling, the conductivity within such a grain is 1.27 W/(m K) along a, 1.05 along b and 0.57 along c. Tunnelling isn't calculated again for the mean values without four-phonon scattering and with one isotope of each element, but is held at 0.37 W/(m K).", "By the fitted force constants, the lowest optical mode at Γ is 74 cm⁻¹, with 91% of its kinetic energy on O (47% on O2 and 44% on O1); and the lowest mode of the waves that double the cell, at q = (0, 0, 1/2), is 11 cm⁻¹, moving the atoms mostly along b, with 47% of its kinetic energy on Ba, 26% on As, 17% on O (12% on O2) and 10% on Fe. Under 40 cm⁻¹ the fit can be off by tens of cm⁻¹, and can hide a weak instability. A mode can be low because its atoms are heavy, so these shares needn't show which atom is held most loosely.", "At 600 K its phonons are strongly damped. Heat then also shifts their frequencies, which is left out, and can change the value by a third or more.", "In its harmonic spectrum, by frozen waves, a mode at Γ or on the zone's boundary is too soft, beside the calculation's noise, to be sure of its frequency or that it's real.", "The remaining notes are on the crystal's structure and ground state.", "The magnetic order is undecided, since the lowest states are too close to rank with confidence."]}, "run_times": {"this_property": ["Drawing of randomly displaced supercells: 1 s on 4 vCPUs (AMD EPYC).", "r²SCAN+U single point, 120 runs (spin-polarised): from 11 s (33 atoms, 2×2×2 k-mesh) to 94 s (55 atoms, 2×2×2 k-mesh) on 16 vCPUs, summing to 59 min.", "r²SCAN+U single point, 12 runs (33 atoms, 6 k-points, spin-polarised): 44 to 70 s each on 4 vCPUs (Intel Xeon), summing to 11 min.", "PBEsol+U single point, 4 runs (11 atoms, spin-polarised): from 5 s (36 k-points, light settings) to 13 s (48 k-points) on 4 vCPUs (Intel Xeon), summing to 36 s.", "PBEsol+U single point (11 atoms, 240 k-points, spin-polarised): 7 s on 16 vCPUs (AMD EPYC).", "PBEsol+U search for the lowest filling of the orbitals, 2 runs (11 atoms, 18 k-points, spin-polarised, light settings): 6 to 18 s each on 4 vCPUs (Intel Xeon).", "PBEsol+U relaxation (11 atoms, 48 k-points, spin-polarised, 8 steps): 37 s on 4 vCPUs (Intel Xeon).", "PBEsol+U single point with band energies, 2 runs (11 atoms, 240 k-points, spin-polarised): 15 s (bands at 82 k-points) and 18 s (bands at 107 k-points) on 16 vCPUs (AMD EPYC).", "PBEsol+U DFPT permittivity and Born charges with their ground state (11 atoms, 72 k-points, further k-points of its own for the field's response, spin-polarised): 61 s on 16 vCPUs (AMD EPYC).", "phono3py and FourPhonon, phonon Boltzmann transport with three-phonon scattering and randomly sampled four-phonon processes, after a fit of force constants to given forces (11 atoms, 810 three-phonon q-points): 6.0 min on 16 vCPUs (AMD EPYC).", "Together these used 19 vCPU-hours."]}}